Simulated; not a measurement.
{"formula": "TiW7", "space_group": "Im-3m", "property": "surface energy and work function", "of": {"face": "(1 0 0)", "termination": "half a plane of W, with TiW3 at 1.58 Å beneath it as cut"}, "method": {"name": "r²SCAN on a slab", "program": "dft", "known_error": "In our r²SCAN tests, work functions were 0.2 eV too low on average and up to 0.7 (37 faces of 16 crystals), and five elements' mean surface energies within 21% of measurement; compounds' are untested."}, "notes": ["The surface stress is rough: in our test on one face of a metal, it went from 0.8 to 1.9 N/m with the mesh and the thickness.", "The cut leaves half of one plane on each side, and a face that ends in a whole plane can have very different values.", "The cut breaks 55.0 W–W (2.74 to 3.16 Å) and 15.0 Ti–W (2.74 to 3.16 Å) bonds per nm², for the two new faces together.", "The slab is bare and stoichiometric. A learned potential (PET-OMat) chose its cut and starting positions, from which r²SCAN relaxed it. A reconstruction may have been missed, and no other thickness was tried.", "The values leave out spin–orbit coupling."], "structure": {"cell": {"a": 6.325}, "sites": [["Ti", "2a", 0, 0, 0], ["W", "6b", 0, 0.5, 0.5], ["W", "8c", 0.25, 0.25, 0.25]], "relaxed_in": "r²SCAN", "starting_structure": "an ordered model of a disordered alloy, made by putting other elements into a structure from the Materials Project or the Crystallography Open Database and relaxing it with the learned potential PET-OMat", "slab": {"atoms": 32, "thickness_A": 12.7, "surface_cell": {"a": 6.33, "b": 6.33, "gamma": 90.0}}}, "values": {"surface_energy_J_per_m2": 4.06, "work_function_eV": 3.75, "tensile_surface_stress_averaged_over_directions_N_per_m": 2.7, "outer_atoms_move_out_from_slab_middle_A": {"W": -0.25}}, "ground_state": {"method": "r²SCAN", "program": "dft", "energy_above_hull_meV_per_atom": 7, "magnetic_order": "none"}, "notes_on_the_results": {"notes": ["Another cut of this face gives 4.18 J/m², as the mean of its two sides.", "The remaining notes are on the crystal's structure and ground state.", "The crystal lies 7 meV per atom above another structure of this formula, one from OQMD in space group P4/mmm."]}, "run_times": {"this_property": ["The learned potential PET-OMat, first guess at the structure, which DFT may not use (8 atoms): 7 s on 4 vCPUs (Intel Xeon).", "The learned potential PET-OMat, screening and relaxations of candidate slabs, 3 runs (at most 112 atoms): from 19 s (1 face) to 57 s (7 faces) on 16 vCPUs, summing to 96 s.", "r²SCAN relaxation in a fixed cell, 5 runs (cell with vacuum): from 27 s (24 atoms, 49 k-points, 4 steps) to 80 s (32 atoms, 36 k-points, 6 steps) on 16 vCPUs (AMD EPYC), summing to 4.5 min.", "r²SCAN single point, 6 runs: from 25 s (32 atoms, 81 k-points, cell with vacuum) to 74 s (32 atoms, 70 k-points, cell with vacuum) on 16 vCPUs, summing to 5.9 min.", "r²SCAN single point, 2 runs (8 atoms): 47 s (1,500 k-points) and 61 s (1,701 k-points) on 4 vCPUs (AMD EPYC).", "Together these used 3.3 vCPU-hours.", "These runs were for 5 cuts of its faces together."]}}